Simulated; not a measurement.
{"formula": "C2H7CuNO6P2", "space_group": "P2_1/c", "property": "orbital make-up of the electronic states", "method": {"name": "r²SCAN+rVV10, with Löwdin's projections of the states", "program": "our DFT code", "known_error": "In our tests on 61 crystals, our DFT code and VASP agreed within 0.05 eV on a centre and 1 point on a share nine times in ten, but another choice of orbitals often changes a share by 10 to 60% of itself, and typically moves a centre by 0.1 eV, or by 0.3 for an early metal's d and 0.7 for a metal's p."}, "notes": ["Our DFT code projects the states on free atoms' orbitals, made orthogonal by Löwdin's method, and our own script averages over energy, so counts and shares are approximate.", "A shell's centre is the mean energy of the middle 80% of its filled states, over all its element's atoms, and its marks are the means around their 10% and 90% points. Its count includes its share of the bonds, so a formally empty shell has one too.", "Energies are from the valence-band top, and states are counted down to −12 eV. A shell may have gaps between its marks, so its centre is a mean and needn't be a level. Weight in a distant band can pull a mark far out, and the centre too.", "The shares of the highest filled and the lowest empty state are means over any states that are degenerate with them. Those within 0.3 eV can differ, since a flatter band nearby can outweigh that state.", "The rest of the states lies in shells that aren't named, such as most elements' outer s, or in no orbital, as between the atoms. Most metals' empty p shells aren't projected on, so their neighbours' counts and shares take in part of that weight.", "The remaining notes are on the crystal's structure and ground state.", "r²SCAN binds monovalent Cu in oxides too weakly against divalent Cu and the metal, by about 0.1 eV for each Cu atom in our test against measurement. So it makes Cu₂O unstable against CuO and Cu, though the real one is stable.", "Without a U, the gap in r²SCAN+rVV10 of a compound with moments on an open d shell can be several times too narrow.", "r²SCAN+rVV10 can choose the wrong magnetic order, or give one to a crystal that really has none."], "caution": "Some of these results are doubtful; see the notes after them.", "values": {"filled_shells": {"N 2p": {"electrons_per_atom": 3.7, "centre_eV": -5.65, "lower_mark_eV": -9.2, "upper_mark_eV": -1.5}, "H 1s": {"electrons_per_atom": 0.6, "centre_eV": -6.53, "lower_mark_eV": -11.1, "upper_mark_eV": -2.9}, "Cu 3d": {"electrons_per_atom": 9.2, "centre_eV": -1.8, "lower_mark_eV": -4.4, "upper_mark_eV": -0.3}, "C 2p": {"electrons_per_atom": 3.2, "centre_eV": -5.35, "lower_mark_eV": -8.4, "upper_mark_eV": -2.0}, "P 3p": {"electrons_per_atom": 1.3, "centre_eV": -6.03, "lower_mark_eV": -9.3, "upper_mark_eV": -3.1}, "O 2p": {"electrons_per_atom": 5.0, "centre_eV": -3.84, "lower_mark_eV": -8.0, "upper_mark_eV": -1.4}}, "shares_within_0.3_eV_of_the_valence_band_top_percent": {"Cu 3d": 53, "O 2p": 25, "N 2p": 11, "H 1s": 2, "C 2p": 2, "P 3p": 1, "the rest": 6}, "shares_within_0.3_eV_of_the_conduction_band_bottom_percent": {"Cu 3d": 64, "O 2p": 16, "N 2p": 10, "P 3p": 2, "H 1s": 1, "C 2p": 1, "the rest": 6}, "shares_of_the_highest_filled_state_percent": {"Cu 3d": 65, "O 2p": 25, "N 2p": 3, "H 1s": 1, "C 2p": 1, "P 3p": 1, "the rest": 5}, "shares_of_the_lowest_empty_state_percent": {"Cu 3d": 64, "O 2p": 15, "N 2p": 10, "P 3p": 2, "H 1s": 1, "C 2p": 1, "the rest": 7}}, "structure": {"cell": {"a": 8.714, "b": 7.346, "c": 13.177, "beta": 123.93}, "sites": [["N", "4e", 0.2405, 0.1785, 0.4757], ["H", "4e", -0.0013, 0.7836, 0.3289], ["H", "4e", 0.0471, 0.7539, 0.6267], ["H", "4e", 0.0977, 0.1316, 0.0119], ["H", "4e", 0.1715, 0.5498, 0.043], ["H", "4e", 0.2077, 0.0942, 0.4043], ["H", "4e", 0.2493, 0.1466, 0.6374], ["H", "4e", 0.4585, 0.6095, 0.6715], ["Cu", "4e", 0.4745, 0.1956, 0.0252], ["C", "4e", 0.0879, 0.189, 0.9323], ["C", "4e", 0.2698, 0.0633, 0.5774], ["P", "4e", 0.116, 0.4982, 0.3546], ["P", "4e", 0.4914, 0.0198, 0.3325], ["O", "4e", 0.0221, 0.6602, 0.3748], ["O", "4e", 0.035, 0.0383, 0.7215], ["O", "4e", 0.328, 0.5222, 0.4309], ["O", "4e", 0.3829, 0.6133, 0.8586], ["O", "4e", 0.4287, 0.0107, 0.1949], ["O", "4e", 0.4759, 0.2157, 0.3598]], "relaxed_in": "r²SCAN+rVV10", "starting_structure": "a measured one from the Crystallography Open Database"}, "ground_state": {"method": "r²SCAN+rVV10", "program": "our DFT code", "energy_above_hull_meV_per_atom": 134, "magnetic_order": "antiferromagnetic", "kind_of_order_is_decided_in_this_method": false}, "notes_on_the_results": {"notes": ["What a shell has below the lowest energy that is counted, as in the 2s bands of N, O and F, is left out, so its count can be short. That limit may run through a band here, so the marks and centres of H 1s may depend on it.", "The remaining notes are on the crystal's structure and ground state.", "The magnetic order is undecided, since the lowest states are too close to rank with confidence.", "The gap depends on the order: in r²SCAN+rVV10 and on the same k-points, another state, with a net moment of 0.5 μB per formula unit, has a gap that is 0.08 eV narrower."]}, "run_times": {"this_property": ["Our DFT code, r²SCAN+rVV10 single point with density of states (76 atoms, 36 k-points, 280-point k-mesh for the density of states, spin-polarised): 22 min on 16 vCPUs (AMD EPYC)."]}}